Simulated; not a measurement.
{"material": "amorphous Mg₀.₈Al₀.₂O₁.₁ on Si", "family": "amorphous insulators on silicon, germanium and other cubic channels", "design": {"channel": "Si", "host": "Mg", "guest": "Al", "share": 0.2, "nitrogen": 0}, "what": "one periodic stack of amorphous Mg₀.₈Al₀.₂O₁.₁ and Si(001), with two interfaces", "formula": "Al14Mg56O93Si88", "method": "A stack is periodic, with two abrupt interfaces on Si(001), and has no native oxide, interlayer, hydrogen or fixed charge. The insulator has just enough extra anions to take the electrons of the faces' cut bonds. The insulator was melted and quenched between the faces by the learned potential PET-MAD, with every mass set to 25 u, under restraints that keep the channel whole, its back bonds free of anions, the anions apart and the film unpolarised. Then r²SCAN relaxed it for up to about eight steps at one k-point, with the channel's inner planes held, and lined up the two sides by the potentials at their atoms. The insulator's edges are medians over 6 cells of the glass alone, which PET-MAD quenched and r²SCAN relaxed. They are from PBE0 with 1/ε∞ of exact exchange, in one snapshot of PET-MAD's zero-point and 300 K vibrations. The channel's edges are HSE06's at r²SCAN's lattice, with the valence edge raised as spin–orbit coupling raises r²SCAN's. The code is our DFT code, but for the channel's lattice and spin–orbit shift and the glass's ε∞, which are VASP's.", "check_against_measurements": {"summary": "This method failed its check, against internal photoemission from one group on 12 channels and photoemission from seven groups on silicon. Between channels, a change in the insulator's conduction edge over the channel's valence edge was 0.68 eV off (root mean square), where 0.5 was allowed and predicting no change gives 0.70. A change of insulator was 0.69 eV off for electrons, against 0.64, and 0.87 for holes, against 0.92. Without silica, both were about twice as far off as predicting no change. Against internal photoemission, the conduction edges of insulators other than silica lay 0.5 eV too low on silicon, on average, and 0.5 eV too high on germanium. Barriers for holes were 0.7 eV too high on average, and Al₂O₃'s and HfO₂'s on silicon 0.9 to 2.3 eV too high. Nine of the alloy channels weren't compared, SiGe among them. The channel's gap, which the barrier for electrons subtracts, is unchecked, as are the density, the permittivity and the bonds.", "properties": {}}, "caveats": ["The potential feels no long-range field, and it sets where the ions near the interface end up, and so the interface's dipole. Melting eight pairs again in r²SCAN moved their mean barriers by up to 0.7 eV, and the standard errors leave that out.", "A stack has a gap if r²SCAN gives it over 0.3 eV at its one k-point. The others are averaged in, and the mean is unsound if they are the majority.", "By our own rule, a cell is partly crystallised if its cations' strongest Bragg peak is over half a perfect crystal's. Glassy ones have 0.15 to 0.4 of it, and some lie between.", "The hybrid's gaps of these glasses can miss those of real films by about 2 eV either way. Silica's is 9.9 eV against a measured 8.9 (Afanas'ev and Stesmans, 2000)."], "against_photoemission": "This very pair wasn't compared. In the check's MgO on Si, the insulator's conduction edge over the channel's valence edge is 0.80 eV below one group's measured value, and the barrier for holes is 0.31 eV above what follows from that group's gap of the insulator. This design may miss by another amount.", "this_stack": {"electron_barrier_ev": 1.445, "hole_barrier_ev": 3.507, "r2scan_gap_at_one_k_point_ev": 1.033}, "mean_of_all_stacks": {"electron_barrier_ev": 1.665, "hole_barrier_ev": 3.286, "percent_with_a_gap": 90.0}, "partly_crystallised": false, "strongest_bragg_peak_of_the_cations": 0.215, "mean_atom_of_the_channel_faces": {"bonds_to_insulator_anions": 2.062, "bonds_to_insulator_cations": 0.312, "bonds_along_the_face": 0.0, "share_with_under_four_bonds": 0.0}, "largest_force_left_ev_angstrom": 0.056, "quench_ps": 13.8, "structure_from_learned_potential": {"lattice_angstrom": [[10.88, 0.0, 0.0], [0.0, 10.88, 0.0], [0.0, 0.0, 32.358]], "sites_fractional": [["Si", 0.9864, 0.9874, 0.4225], ["Si", 0.2758, 0.2727, 0.4224], ["Si", 0.9748, 0.4746, 0.4165], ["Si", 0.26, 0.7875, 0.4236], ["Si", 0.4807, 0.9851, 0.4195], ["Si", 0.7642, 0.2668, 0.4216], ["Si", 0.4849, 0.4897, 0.4195], ["Si", 0.7865, 0.7629, 0.4149], ["Si", 0.1265, 0.3695, 0.3798], ["Si", 0.3766, 0.129, 0.3787], ["Si", 0.1297, 0.889, 0.3777], ["Si", 0.3677, 0.6337, 0.3825], ["Si", 0.6246, 0.3765, 0.3789], ["Si", 0.8728, 0.1247, 0.3806], ["Si", 0.626, 0.8723, 0.3806], ["Si", 0.8834, 0.6222, 0.3719], ["Si", 0.0005, 0.2461, 0.3372], ["Si", 0.2534, 0.0074, 0.3354], ["Si", 0.0093, 0.7559, 0.335], ["Si", 0.2486, 0.5029, 0.3383], ["Si", 0.5023, 0.2512, 0.3363], ["Si", 0.7483, 0.0001, 0.3375], ["Si", 0.4997, 0.7479, 0.3379], ["Si", 0.7478, 0.499, 0.335], ["Si", 0.125, 0.125, 0.2942], ["Si", 0.375, 0.375, 0.2942], ["Si", 0.125, 0.625, 0.2942], ["Si", 0.375, 0.875, 0.2942], ["Si", 0.625, 0.125, 0.2942], ["Si", 0.875, 0.375, 0.2942], ["Si", 0.625, 0.625, 0.2942], ["Si", 0.875, 0.875, 0.2942], ["Si", 0.0, 0.0, 0.2522], ["Si", 0.25, 0.25, 0.2522], ["Si", 0.0, 0.5, 0.2522], ["Si", 0.25, 0.75, 0.2522], ["Si", 0.5, 0.0, 0.2522], ["Si", 0.75, 0.25, 0.2522], ["Si", 0.5, 0.5, 0.2522], ["Si", 0.75, 0.75, 0.2522], ["Si", 0.125, 0.375, 0.2101], ["Si", 0.375, 0.125, 0.2101], ["Si", 0.125, 0.875, 0.2101], ["Si", 0.375, 0.625, 0.2101], ["Si", 0.625, 0.375, 0.2101], ["Si", 0.875, 0.125, 0.2101], ["Si", 0.625, 0.875, 0.2101], ["Si", 0.875, 0.625, 0.2101], ["Si", 0.0, 0.25, 0.1681], ["Si", 0.25, 0.0, 0.1681], ["Si", 0.0, 0.75, 0.1681], ["Si", 0.25, 0.5, 0.1681], ["Si", 0.5, 0.25, 0.1681], ["Si", 0.75, 0.0, 0.1681], ["Si", 0.5, 0.75, 0.1681], ["Si", 0.75, 0.5, 0.1681], ["Si", 0.125, 0.125, 0.1261], ["Si", 0.375, 0.375, 0.1261], ["Si", 0.125, 0.625, 0.1261], ["Si", 0.375, 0.875, 0.1261], ["Si", 0.625, 0.125, 0.1261], ["Si", 0.875, 0.375, 0.1261], ["Si", 0.625, 0.625, 0.1261], ["Si", 0.875, 0.875, 0.1261], ["Si", 0.002, 0.0007, 0.0833], ["Si", 0.2499, 0.2478, 0.0818], ["Si", 0.0019, 0.4969, 0.0835], ["Si", 0.2544, 0.7468, 0.0821], ["Si", 0.5036, 0.9936, 0.0832], ["Si", 0.7508, 0.2493, 0.0866], ["Si", 0.4933, 0.504, 0.0827], ["Si", 0.7452, 0.7514, 0.0823], ["Si", 0.122, 0.3687, 0.0383], ["Si", 0.3778, 0.1163, 0.0416], ["Si", 0.1302, 0.8801, 0.0406], ["Si", 0.3796, 0.6287, 0.0363], ["Si", 0.6246, 0.371, 0.0459], ["Si", 0.8775, 0.1327, 0.0437], ["Si", 0.6211, 0.8706, 0.036], ["Si", 0.8717, 0.6229, 0.0429], ["Si", 0.9707, 0.2697, 0.9963], ["Si", 0.2733, 0.9829, 0.9953], ["Si", 0.016, 0.7338, 0.0042], ["Si", 0.2234, 0.5168, 0.9984], ["Si", 0.5222, 0.2282, 0.0041], ["Si", 0.7401, 0.0274, 0.0026], ["Si", 0.4983, 0.8092, 0.9751], ["Si", 0.7627, 0.4756, 0.0038], ["O", 0.8302, 0.9295, 0.5624], ["Mg", 0.2919, 0.6398, 0.7007], ["O", 0.2993, 0.0145, 0.5333], ["Mg", 0.3857, 0.3433, 0.4967], ["Al", 0.6213, 0.4628, 0.6399], ["Mg", 0.3103, 0.8971, 0.7138], ["O", 0.9958, 0.2092, 0.951], ["O", 0.9216, 0.3741, 0.6942], ["Al", 0.6298, 0.2328, 0.8698], ["Mg", 0.9666, 0.9329, 0.5219], ["O", 0.7226, 0.2172, 0.4671], ["O", 0.9831, 0.7737, 0.9571], ["O", 0.1174, 0.0935, 0.7958], ["O", 0.4602, 0.2875, 0.9626], ["Mg", 0.1295, 0.1432, 0.5062], ["O", 0.0353, 0.1823, 0.6297], ["O", 0.9449, 0.5525, 0.8965], ["Mg", 0.9375, 0.0395, 0.5996], ["O", 0.2208, 0.7125, 0.8996], ["O", 0.3869, 0.742, 0.5114], ["O", 0.2538, 0.0376, 0.6209], ["O", 0.065, 0.0449, 0.5554], ["Mg", 0.0939, 0.4724, 0.717], ["Mg", 0.6145, 0.7659, 0.8997], ["Mg", 0.8388, 0.6585, 0.8563], ["O", 0.6144, 0.891, 0.8543], ["Mg", 0.8236, 0.5165, 0.7025], ["O", 0.9437, 0.8729, 0.723], ["Mg", 0.9978, 0.4304, 0.8528], ["O", 0.7383, 0.8397, 0.6578], ["O", 0.7209, 0.5786, 0.6579], ["Mg", 0.9855, 0.7121, 0.4651], ["Mg", 0.9942, 0.8722, 0.8388], ["Mg", 0.5365, 0.5299, 0.8485], ["Mg", 0.0755, 0.6347, 0.9269], ["O", 0.4972, 0.6885, 0.9451], ["Mg", 0.7161, 0.5532, 0.4871], ["O", 0.2145, 0.5034, 0.6717], ["O", 0.0221, 0.0297, 0.4693], ["O", 0.3554, 0.8647, 0.9778], ["O", 0.787, 0.6847, 0.4569], ["O", 0.8803, 0.7307, 0.8019], ["O", 0.9055, 0.3843, 0.5987], ["Mg", 0.2409, 0.9629, 0.8075], ["O", 0.5446, 0.5371, 0.4631], ["Mg", 0.6408, 0.049, 0.9275], ["O", 0.8649, 0.3781, 0.4322], ["O", 0.8309, 0.4594, 0.5212], ["O", 0.7866, 0.0953, 0.6329], ["O", 0.9378, 0.1203, 0.7094], ["O", 0.1137, 0.6223, 0.9903], ["Mg", 0.5871, 0.8424, 0.6918], ["O", 0.6881, 0.5189, 0.9631], ["Mg", 0.2705, 0.4962, 0.5692], ["O", 0.2392, 0.486, 0.9483], ["O", 0.6283, 0.1282, 0.9857], ["Al", 0.7593, 0.9555, 0.8514], ["O", 0.101, 0.311, 0.7455], ["O", 0.9572, 0.7563, 0.5207], ["Mg", 0.6936, 0.0309, 0.5795], ["Al", 0.8047, 0.4875, 0.5753], ["O", 0.8435, 0.8392, 0.8789], ["Mg", 0.7786, 0.7635, 0.5409], ["O", 0.0202, 0.9461, 0.648], ["O", 0.2511, 0.2253, 0.885], ["O", 0.5347, 0.0419, 0.4617], ["O", 0.203, 0.0576, 0.7043], ["Mg", 0.4276, 0.1019, 0.5616], ["Mg", 0.4321, 0.9134, 0.5049], ["O", 0.3757, 0.9204, 0.7693], ["O", 0.676, 0.6098, 0.8768], ["Al", 0.4862, 0.6185, 0.5126], ["O", 0.1253, 0.571, 0.5485], ["O", 0.3512, 0.267, 0.6843], ["O", 0.3249, 0.9179, 0.859], ["O", 0.8626, 0.9817, 0.8097], ["Mg", 0.8506, 0.2759, 0.5179], ["Mg", 0.6327, 0.144, 0.6581], ["O", 0.1764, 0.4375, 0.8417], ["O", 0.8599, 0.4899, 0.821], ["O", 0.0345, 0.2907, 0.5259], ["Mg", 0.9247, 0.9105, 0.9269], ["O", 0.9904, 0.2459, 0.865], ["Mg", 0.2813, 0.7404, 0.8417], ["Al", 0.4911, 0.2626, 0.7939], ["Mg", 0.2689, 0.4012, 0.8928], ["Mg", 0.3518, 0.6152, 0.925], ["Mg", 0.7239, 0.3746, 0.7835], ["O", 0.7236, 0.1802, 0.5447], ["O", 0.4327, 0.4779, 0.8948], ["Mg", 0.9366, 0.1489, 0.8165], ["O", 0.1692, 0.7544, 0.4617], ["O", 0.4949, 0.2325, 0.5232], ["O", 0.4148, 0.6316, 0.814], ["Al", 0.8047, 0.7046, 0.6375], ["O", 0.4318, 0.755, 0.7064], ["O", 0.8582, 0.2582, 0.7776], ["O", 0.4642, 0.4642, 0.6539], ["Mg", 0.2487, 0.2239, 0.7347], ["Al", 0.9489, 0.2656, 0.7334], ["Mg", 0.1043, 0.1425, 0.9065], ["O", 0.5857, 0.3445, 0.8315], ["O", 0.8996, 0.8613, 0.4297], ["Mg", 0.3695, 0.1696, 0.9251], ["Mg", 0.0493, 0.02, 0.7424], ["O", 0.1707, 0.7835, 0.7043], ["Mg", 0.7794, 0.4984, 0.9121], ["O", 0.9656, 0.7031, 0.6466], ["Mg", 0.5953, 0.2829, 0.5724], ["O", 0.5215, 0.1106, 0.806], ["O", 0.9665, 0.5928, 0.7369], ["Mg", 0.2095, 0.7224, 0.5216], ["O", 0.3845, 0.3803, 0.4345], ["Mg", 0.8104, 0.8571, 0.766], ["Mg", 0.8616, 0.2255, 0.9086], ["Al", 0.0307, 0.81, 0.6799], ["Mg", 0.5314, 0.0116, 0.7557], ["Mg", 0.389, 0.1101, 0.6546], ["Mg", 0.2871, 0.4895, 0.7965], ["O", 0.5645, 0.9981, 0.5376], ["O", 0.8288, 0.6483, 0.5855], ["O", 0.3345, 0.3005, 0.7872], ["O", 0.2435, 0.0485, 0.9498], ["Mg", 0.8747, 0.2707, 0.6469], ["O", 0.6351, 0.8612, 0.7514], ["Mg", 0.019, 0.4688, 0.5141], ["Al", 0.1989, 0.9667, 0.5734], ["O", 0.2177, 0.5762, 0.7519], ["Al", 0.3115, 0.3949, 0.651], ["O", 0.7289, 0.5327, 0.753], ["O", 0.0599, 0.9695, 0.8911], ["O", 0.5183, 0.1526, 0.6104], ["Al", 0.8607, 0.586, 0.7782], ["O", 0.7061, 0.3296, 0.9061], ["O", 0.3724, 0.8873, 0.4378], ["O", 0.5176, 0.029, 0.6912], ["Mg", 0.478, 0.0019, 0.8513], ["O", 0.868, 0.3783, 0.9847], ["O", 0.14, 0.8106, 0.8079], ["O", 0.8013, 0.0076, 0.9564], ["O", 0.577, 0.3021, 0.7514], ["O", 0.6516, 0.4434, 0.5873], ["Al", 0.6129, 0.1294, 0.5032], ["O", 0.6635, 0.3213, 0.6643], ["O", 0.1637, 0.8123, 0.5722], ["O", 0.397, 0.4923, 0.5293], ["Mg", 0.187, 0.2534, 0.8255], ["Mg", 0.0955, 0.7085, 0.7597], ["O", 0.025, 0.5373, 0.4583], ["O", 0.6342, 0.661, 0.5267], ["Mg", 0.4779, 0.7578, 0.7686], ["Mg", 0.0715, 0.3083, 0.5888], ["O", 0.5705, 0.8967, 0.9417], ["Mg", 0.8542, 0.9833, 0.6782], ["O", 0.7493, 0.1091, 0.8747], ["Mg", 0.0208, 0.6984, 0.5802], ["Mg", 0.222, 0.8978, 0.9081], ["O", 0.5172, 0.1366, 0.8932], ["Mg", 0.5145, 0.3448, 0.7002], ["Al", 0.1243, 0.072, 0.6553], ["O", 0.2504, 0.354, 0.6021], ["Mg", 0.5529, 0.4237, 0.9366], ["O", 0.247, 0.2357, 0.47]]}, "structure_after_r2scan": {"lattice_angstrom": [[10.88, 0.0, 0.0], [0.0, 10.88, 0.0], [0.0, 0.0, 32.358]], "sites_fractional": [["Si", 0.9852, 0.9893, 0.4225], ["Si", 0.2745, 0.2742, 0.4227], ["Si", 0.9739, 0.4761, 0.4173], ["Si", 0.2601, 0.7889, 0.4238], ["Si", 0.48, 0.9863, 0.4197], ["Si", 0.7641, 0.2685, 0.4217], ["Si", 0.4838, 0.4909, 0.4195], ["Si", 0.7853, 0.7648, 0.4158], ["Si", 0.1253, 0.3716, 0.3801], ["Si", 0.3756, 0.1301, 0.3791], ["Si", 0.1292, 0.8901, 0.3781], ["Si", 0.3672, 0.6349, 0.3827], ["Si", 0.6242, 0.3781, 0.3792], ["Si", 0.872, 0.1262, 0.3806], ["Si", 0.6251, 0.8733, 0.381], ["Si", 0.8814, 0.6237, 0.3728], ["Si", 0.0007, 0.247, 0.3371], ["Si", 0.2534, 0.0072, 0.3353], ["Si", 0.0088, 0.7558, 0.3354], ["Si", 0.249, 0.5031, 0.3381], ["Si", 0.5022, 0.2515, 0.3364], ["Si", 0.7484, 0.0, 0.3374], ["Si", 0.4997, 0.7483, 0.3378], ["Si", 0.7482, 0.4993, 0.3351], ["Si", 0.125, 0.125, 0.2942], ["Si", 0.375, 0.375, 0.2942], ["Si", 0.125, 0.625, 0.2942], ["Si", 0.375, 0.875, 0.2942], ["Si", 0.625, 0.125, 0.2942], ["Si", 0.875, 0.375, 0.2942], ["Si", 0.625, 0.625, 0.2942], ["Si", 0.875, 0.875, 0.2942], ["Si", 0.0, 0.0, 0.2522], ["Si", 0.25, 0.25, 0.2522], ["Si", 0.0, 0.5, 0.2522], ["Si", 0.25, 0.75, 0.2522], ["Si", 0.5, 0.0, 0.2522], ["Si", 0.75, 0.25, 0.2522], ["Si", 0.5, 0.5, 0.2522], ["Si", 0.75, 0.75, 0.2522], ["Si", 0.125, 0.375, 0.2101], ["Si", 0.375, 0.125, 0.2101], ["Si", 0.125, 0.875, 0.2101], ["Si", 0.375, 0.625, 0.2101], ["Si", 0.625, 0.375, 0.2101], ["Si", 0.875, 0.125, 0.2101], ["Si", 0.625, 0.875, 0.2101], ["Si", 0.875, 0.625, 0.2101], ["Si", 0.0, 0.25, 0.1681], ["Si", 0.25, 0.0, 0.1681], ["Si", 0.0, 0.75, 0.1681], ["Si", 0.25, 0.5, 0.1681], ["Si", 0.5, 0.25, 0.1681], ["Si", 0.75, 0.0, 0.1681], ["Si", 0.5, 0.75, 0.1681], ["Si", 0.75, 0.5, 0.1681], ["Si", 0.125, 0.125, 0.1261], ["Si", 0.375, 0.375, 0.1261], ["Si", 0.125, 0.625, 0.1261], ["Si", 0.375, 0.875, 0.1261], ["Si", 0.625, 0.125, 0.1261], ["Si", 0.875, 0.375, 0.1261], ["Si", 0.625, 0.625, 0.1261], ["Si", 0.875, 0.875, 0.1261], ["Si", 0.0004, 0.0017, 0.0838], ["Si", 0.2501, 0.2478, 0.0825], ["Si", 0.0021, 0.4969, 0.0838], ["Si", 0.2542, 0.7471, 0.0822], ["Si", 0.5042, 0.9941, 0.0838], ["Si", 0.7509, 0.249, 0.0866], ["Si", 0.4925, 0.5049, 0.083], ["Si", 0.7458, 0.7519, 0.0833], ["Si", 0.1227, 0.3684, 0.0389], ["Si", 0.379, 0.1187, 0.0423], ["Si", 0.1293, 0.8833, 0.0415], ["Si", 0.3819, 0.6315, 0.036], ["Si", 0.6247, 0.373, 0.0467], ["Si", 0.8759, 0.1312, 0.0435], ["Si", 0.6241, 0.8722, 0.0376], ["Si", 0.8724, 0.6248, 0.0439], ["Si", 0.9705, 0.2697, 0.998], ["Si", 0.2748, 0.9834, 0.9967], ["Si", 0.0167, 0.7361, 0.0054], ["Si", 0.2228, 0.5185, 0.9999], ["Si", 0.5235, 0.2308, 0.0046], ["Si", 0.7364, 0.0283, 0.002], ["Si", 0.4939, 0.7999, 0.9817], ["Si", 0.7646, 0.4774, 0.0053], ["O", 0.8282, 0.9312, 0.5627], ["Mg", 0.2906, 0.6404, 0.6989], ["O", 0.298, 0.0162, 0.5335], ["Mg", 0.3845, 0.3459, 0.4967], ["Al", 0.6194, 0.4658, 0.6405], ["Mg", 0.3054, 0.8983, 0.7127], ["O", 0.9955, 0.2104, 0.9523], ["O", 0.9207, 0.3799, 0.6953], ["Al", 0.6311, 0.2403, 0.8727], ["Mg", 0.9632, 0.9366, 0.5217], ["O", 0.7227, 0.217, 0.4672], ["O", 0.9825, 0.7767, 0.9585], ["O", 0.1117, 0.0935, 0.7973], ["O", 0.4598, 0.294, 0.964], ["Mg", 0.129, 0.1434, 0.5065], ["O", 0.036, 0.1847, 0.6305], ["O", 0.9442, 0.5581, 0.8978], ["Mg", 0.936, 0.0422, 0.5997], ["O", 0.2205, 0.7179, 0.901], ["O", 0.3865, 0.7437, 0.5126], ["O", 0.2546, 0.0366, 0.6214], ["O", 0.0646, 0.0431, 0.5561], ["Mg", 0.093, 0.4733, 0.7171], ["Mg", 0.6093, 0.7682, 0.9055], ["Mg", 0.8364, 0.6661, 0.8573], ["O", 0.616, 0.9109, 0.8661], ["Mg", 0.8251, 0.5246, 0.7027], ["O", 0.9404, 0.8789, 0.7237], ["Mg", 0.9962, 0.4372, 0.8533], ["O", 0.7358, 0.8438, 0.6577], ["O", 0.7176, 0.583, 0.6584], ["Mg", 0.9868, 0.7138, 0.4656], ["Mg", 0.9933, 0.8771, 0.8379], ["Mg", 0.5355, 0.5353, 0.8498], ["Mg", 0.075, 0.6391, 0.9279], ["O", 0.4954, 0.6839, 0.9484], ["Mg", 0.7149, 0.5534, 0.4872], ["O", 0.2112, 0.5027, 0.6711], ["O", 0.0199, 0.0322, 0.4695], ["O", 0.3517, 0.8604, 0.9819], ["O", 0.7865, 0.688, 0.4584], ["O", 0.8768, 0.7383, 0.8028], ["O", 0.9057, 0.3879, 0.6003], ["Mg", 0.2384, 0.9643, 0.8072], ["O", 0.5425, 0.5381, 0.4635], ["Mg", 0.6354, 0.0354, 0.9248], ["O", 0.8652, 0.3786, 0.4337], ["O", 0.8298, 0.4604, 0.5221], ["O", 0.7859, 0.0997, 0.6328], ["O", 0.9258, 0.1264, 0.7111], ["O", 0.1139, 0.6248, 0.9917], ["Mg", 0.5851, 0.8456, 0.6916], ["O", 0.6913, 0.5252, 0.965], ["Mg", 0.2702, 0.4982, 0.57], ["O", 0.2382, 0.4881, 0.9496], ["O", 0.627, 0.1304, 0.9857], ["Al", 0.7619, 0.9629, 0.8536], ["O", 0.0984, 0.3115, 0.7466], ["O", 0.9598, 0.7596, 0.5213], ["Mg", 0.692, 0.0334, 0.5794], ["Al", 0.8045, 0.4889, 0.5761], ["O", 0.8484, 0.8447, 0.8789], ["Mg", 0.7787, 0.7635, 0.5405], ["O", 0.0179, 0.9493, 0.6489], ["O", 0.2509, 0.2298, 0.8864], ["O", 0.5349, 0.0421, 0.4621], ["O", 0.1979, 0.0605, 0.7049], ["Mg", 0.4268, 0.105, 0.561], ["Mg", 0.4313, 0.9148, 0.505], ["O", 0.3699, 0.9207, 0.7684], ["O", 0.6731, 0.6186, 0.8791], ["Al", 0.4854, 0.6199, 0.5131], ["O", 0.1242, 0.5709, 0.5493], ["O", 0.35, 0.2692, 0.6849], ["O", 0.3257, 0.9212, 0.8588], ["O", 0.858, 0.9876, 0.8105], ["Mg", 0.8492, 0.2768, 0.517], ["Mg", 0.6324, 0.1497, 0.6578], ["O", 0.1752, 0.4429, 0.8424], ["O", 0.8566, 0.4989, 0.8227], ["O", 0.0325, 0.2903, 0.5268], ["Mg", 0.9271, 0.914, 0.9276], ["O", 0.9913, 0.2526, 0.8659], ["Mg", 0.2813, 0.7428, 0.8427], ["Al", 0.4896, 0.2665, 0.7952], ["Mg", 0.2682, 0.406, 0.8933], ["Mg", 0.3487, 0.6191, 0.9268], ["Mg", 0.7207, 0.3841, 0.7839], ["O", 0.7227, 0.1828, 0.5448], ["O", 0.4311, 0.4843, 0.8959], ["Mg", 0.9305, 0.1555, 0.8178], ["O", 0.1704, 0.7558, 0.4623], ["O", 0.4946, 0.2353, 0.5229], ["O", 0.4144, 0.6358, 0.815], ["Al", 0.8015, 0.708, 0.6374], ["O", 0.4286, 0.7584, 0.7052], ["O", 0.8552, 0.2674, 0.7795], ["O", 0.4613, 0.468, 0.6541], ["Mg", 0.2471, 0.2267, 0.7351], ["Al", 0.9439, 0.2713, 0.7347], ["Mg", 0.1034, 0.1475, 0.907], ["O", 0.5826, 0.3465, 0.8338], ["O", 0.898, 0.8637, 0.4305], ["Mg", 0.37, 0.1753, 0.9266], ["Mg", 0.0435, 0.0285, 0.7423], ["O", 0.1673, 0.7841, 0.7043], ["Mg", 0.7785, 0.5054, 0.913], ["O", 0.9604, 0.7049, 0.6485], ["Mg", 0.5946, 0.2862, 0.5719], ["O", 0.5173, 0.1121, 0.8046], ["O", 0.97, 0.5966, 0.7389], ["Mg", 0.2092, 0.7235, 0.5223], ["O", 0.3837, 0.3814, 0.4347], ["Mg", 0.8068, 0.8632, 0.7663], ["Mg", 0.8617, 0.2328, 0.9099], ["Al", 0.0261, 0.8132, 0.6809], ["Mg", 0.5249, 0.0131, 0.7548], ["Mg", 0.3898, 0.1145, 0.6537], ["Mg", 0.2878, 0.4907, 0.7969], ["O", 0.5627, 0.0007, 0.5379], ["O", 0.829, 0.6502, 0.5858], ["O", 0.3314, 0.3011, 0.7888], ["O", 0.2484, 0.0484, 0.951], ["Mg", 0.8764, 0.2739, 0.6483], ["O", 0.6303, 0.864, 0.7522], ["Mg", 0.0182, 0.4687, 0.5148], ["Al", 0.1992, 0.9659, 0.5736], ["O", 0.2232, 0.5769, 0.7514], ["Al", 0.3104, 0.3955, 0.6509], ["O", 0.7301, 0.5419, 0.7533], ["O", 0.061, 0.9753, 0.8916], ["O", 0.5177, 0.1563, 0.6102], ["Al", 0.8609, 0.5932, 0.7792], ["O", 0.7072, 0.338, 0.9081], ["O", 0.3722, 0.8883, 0.4386], ["O", 0.5176, 0.0347, 0.6912], ["Mg", 0.4758, 0.0108, 0.8516], ["O", 0.8695, 0.3799, 0.9867], ["O", 0.1396, 0.8098, 0.8091], ["O", 0.7969, 0.0046, 0.9561], ["O", 0.5713, 0.3179, 0.7534], ["O", 0.6518, 0.4449, 0.5882], ["Al", 0.6123, 0.1312, 0.5032], ["O", 0.6602, 0.3256, 0.6659], ["O", 0.1676, 0.8108, 0.574], ["O", 0.3963, 0.4936, 0.53], ["Mg", 0.1822, 0.257, 0.8264], ["Mg", 0.1023, 0.7095, 0.7596], ["O", 0.0247, 0.5382, 0.4593], ["O", 0.6337, 0.6608, 0.5273], ["Mg", 0.4716, 0.7584, 0.767], ["Mg", 0.07, 0.3107, 0.5893], ["O", 0.5654, 0.8936, 0.9489], ["Mg", 0.8511, 0.9882, 0.6783], ["O", 0.7529, 0.1195, 0.875], ["Mg", 0.0209, 0.7007, 0.5805], ["Mg", 0.222, 0.9032, 0.9078], ["O", 0.5171, 0.1425, 0.8943], ["Mg", 0.5114, 0.3506, 0.7012], ["Al", 0.1252, 0.0726, 0.6548], ["O", 0.2517, 0.3528, 0.6019], ["Mg", 0.5499, 0.4359, 0.9392], ["O", 0.2456, 0.2379, 0.4705]]}, "definitions": "The barrier for holes is the channel's valence edge less the insulator's, and that for electrons is the insulator's conduction edge less the channel's. By our own rule, the glass's valence edge passes over one filled level for every 20 anions, which in oxides usually puts it 0.2 to 0.7 eV under the highest, and with nitrogen can put it further. Its conduction edge passes over up to as many empty levels that are spread over fewer than ten atoms.", "run_times": ["r²SCAN and HSE06 on the channel's crystal in our DFT code (8 atoms): 26 s on 16 vCPUs (Intel Xeon).", "melt, quench and vibrations of the glass with PET-MAD, 6 runs (126 atoms): 2,616 to 4,400 s each on 4 vCPUs (AMD EPYC).", "r²SCAN relaxation of the glass in our DFT code, 6 runs (126 atoms): 61 to 354 s each on 16 vCPUs (AMD EPYC, Intel Xeon).", "levels of the glass in our DFT code, once with HSE06 and twice with dielectric-dependent PBE0, 6 runs (126 atoms): 252 to 393 s each on 16 vCPUs (AMD EPYC, Intel Xeon).", "melt and quench of the insulator on the channel with PET-MAD, 10 runs (251 atoms): 1,378 to 1,788 s each on 16 vCPUs (AMD EPYC).", "r²SCAN relaxation of the stack in our DFT code, 10 runs (251 atoms): 93 to 229 s each on 16 vCPUs (AMD EPYC, Intel Xeon)."]}